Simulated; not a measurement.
{"formula": "Nb3Si", "space_group": "Pm-3n", "property": "phonon spectrum", "method": {"name": "harmonic phonons by finite displacements in r²SCAN", "program": "The DFT code for the forces and phonopy 4.13 for the interpolation, with our own scripts for the force constants and sums", "known_error": "In our tests on crystals that r²SCAN makes metals without moments, the entropy at 298 K was typically 2% from the measured one and at worst 13% too low (13 crystals), the highest optical frequency at Γ, without any longitudinal shift, typically 4% and at worst 14% (14), and the zone's boundary wasn't tested."}, "notes": ["The force constants are from frozen waves at 5 distinct wavevectors, on a superlattice that is at least 14 Å across. The softest waves were calculated again with more k-points.", "The electrons are smeared by 0.15 eV, which weakens any anomaly that comes from the Fermi surface.", "The sums over the modes are given whether or not the crystal survives to each temperature, and leave out anharmonicity, thermal expansion and the electrons' part.", "The k-points can move a metal's low modes far: in our tests a denser mesh raised one by half in one metal, and made a large imaginary one real in another.", "An instability that the Fermi surface causes between the calculated wavevectors could be missed, as could a weak one to a uniform strain.", "The Debye temperature is that of a Debye spectrum with the same mean frequency, and can lie far from the usual one, which rests on the sound waves.", "The dispersion's lines are in the reciprocal axes of the conventional cell, and run from Γ up to the wave that doubles the primitive cell. A point with * is interpolated, which is least sure for the lowest branches, and can make a real mode imaginary.", "The remaining notes are on the crystal's structure and ground state.", "A real form can lie above another if it is made at high pressure or temperature. DFT can also misrank two forms, as r²SCAN puts rutile above anatase, and hcp Co above bcc."], "caution": "Some of these results are doubtful; see the notes after them.", "values": {"has_imaginary_modes": null, "highest_frequency_cm-1": 285, "optical_frequencies_at_gamma_cm-1": [28, 28, 28, 106, 106, 106, 158, 158, 158, 164, 164, 164, 170, 170, 176, 255, 255, 255, 266, 266, 266], "frequencies_at_zone_boundary_cm-1": {"X": [82, 82, 90, 90, 103, 103, 126, 126, 139, 139, 149, 149, 152, 152, 191, 191, 203, 203, 261, 261, 262, 262, 272, 272], "R": [98, 98, 98, 98, 145, 145, 150, 150, 150, 150, 150, 150, 183, 183, 183, 183, 183, 183, 285, 285, 285, 285, 285, 285], "M": [111, 112, 112, 114, 114, 128, 137, 141, 142, 142, 146, 146, 160, 175, 194, 208, 208, 218, 255, 267, 267, 277, 277, 280]}, "dispersion_cm-1": {"(ζ, 0, 0)": {"ζ = 0": [0, 0, 0, 28, 28, 28, 106, 106, 106, 158, 158, 158, 164, 164, 164, 170, 170, 176, 255, 255, 255, 266, 266, 266], "ζ = 1/8*": [26, 26, 37, 47, 55, 55, 107, 110, 110, 156, 156, 156, 163, 163, 166, 176, 177, 181, 256, 256, 256, 266, 266, 268], "ζ = 1/4*": [52, 52, 55, 85, 85, 87, 107, 120, 120, 151, 151, 154, 159, 159, 175, 185, 189, 193, 258, 258, 260, 265, 265, 272], "ζ = 3/8*": [73, 73, 74, 99, 99, 102, 118, 127, 127, 149, 149, 150, 155, 155, 186, 190, 198, 202, 260, 260, 263, 263, 267, 275], "ζ = 1/2": [82, 82, 90, 90, 103, 103, 126, 126, 139, 139, 149, 149, 152, 152, 191, 191, 203, 203, 261, 261, 262, 262, 272, 272]}, "(ζ, ζ, 0)": {"ζ = 0": [0, 0, 0, 28, 28, 28, 106, 106, 106, 158, 158, 158, 164, 164, 164, 170, 170, 176, 255, 255, 255, 266, 266, 266], "ζ = 1/8*": [30, 35, 57, 65, 70, 71, 108, 114, 114, 154, 155, 157, 162, 166, 166, 180, 181, 185, 256, 257, 258, 266, 267, 269], "ζ = 1/4*": [59, 74, 93, 100, 113, 117, 122, 132, 139, 145, 151, 154, 156, 166, 173, 194, 195, 200, 258, 261, 266, 266, 270, 275], "ζ = 3/8*": [84, 102, 112, 121, 122, 126, 135, 141, 143, 144, 149, 149, 156, 169, 188, 202, 205, 213, 257, 266, 266, 274, 276, 277], "ζ = 1/2": [111, 112, 112, 114, 114, 128, 137, 141, 142, 142, 146, 146, 160, 175, 194, 208, 208, 218, 255, 267, 267, 277, 277, 280]}, "(ζ, ζ, ζ)": {"ζ = 0": [0, 0, 0, 28, 28, 28, 106, 106, 106, 158, 158, 158, 164, 164, 164, 170, 170, 176, 255, 255, 255, 266, 266, 266], "ζ = 1/8*": [42, 42, 70, 70, 83, 87, 111, 118, 118, 153, 153, 158, 164, 166, 166, 183, 183, 188, 256, 259, 259, 268, 268, 270], "ζ = 1/4": [82, 82, 111, 111, 125, 130, 134, 134, 145, 145, 153, 156, 165, 173, 173, 196, 196, 201, 262, 268, 268, 273, 273, 276], "ζ = 3/8*": [101, 101, 110, 110, 138, 141, 142, 142, 146, 146, 154, 155, 179, 179, 183, 194, 194, 196, 275, 278, 278, 282, 282, 282], "ζ = 1/2": [98, 98, 98, 98, 145, 145, 150, 150, 150, 150, 150, 150, 183, 183, 183, 183, 183, 183, 285, 285, 285, 285, 285, 285]}}, "density_of_states": {"bin_width_cm-1": 20, "percent_of_modes": [0, 0, 1, 2, 6, 12, 12, 19, 8, 9, 6, 0, 3, 21, 2]}, "mean_frequency_cm-1": 175, "mean_frequency_by_element_cm-1": {"Nb": 147, "Si": 256}, "debye_temperature_of_the_mean_frequency_K": 335, "widest_gap_cm-1": 37, "branch_groups": [{"branches": 18, "range_cm-1": [0, 218], "kinetic_energy_percent": {"Nb": 96}}, {"branches": 6, "range_cm-1": [255, 285], "kinetic_energy_percent": {"Si": 89, "Nb": 11}}], "zero_point_energy_meV_per_atom": 32.5, "vibrational_free_energy_meV_per_atom": {"50 K": 32, "100 K": 29, "200 K": 12, "298 K": -16, "600 K": -145, "1000 K": -375}, "vibrational_entropy_J_per_K_mol_atoms": {"50 K": 2.4, "100 K": 9.8, "200 K": 22.8, "298 K": 31.9, "600 K": 48.7, "1000 K": 61.3}, "isochoric_heat_capacity_J_per_K_mol_atoms": {"50 K": 6.1, "100 K": 15.3, "200 K": 21.7, "298 K": 23.4, "600 K": 24.5, "1000 K": 24.8}, "isochoric_specific_heat_at_298_K_J_per_g_K": 0.305, "mean_on_site_force_constant_N_per_m": {"Nb": 129, "Si": 111}, "rms_displacement_along_one_axis_at_298_K_Å": null, "rms_displacement_along_one_axis_at_0_K_Å": null}, "measured": ["Measured: Debye temperature 310 K (A15)."], "structure": {"cell": {"a": 5.098}, "sites": [["Nb", "6c", 0.25, 0, 0.5], ["Si", "2a", 0, 0, 0]], "relaxed_in": "r²SCAN", "starting_structure": "a calculated one from the Materials Project"}, "ground_state": {"method": "r²SCAN", "program": "dft", "energy_above_hull_meV_per_atom": 84, "magnetic_order": "none"}, "notes_on_the_results": {"notes": ["The mode of 28 cm⁻¹ at Γ is within the calculation's noise of zero, and so might be imaginary.", "The zone's boundary is listed only where a wave doubles the cell. The softest mode there has 91% of its kinetic energy on Nb. Nb moves furthest.", "A mode at Γ or on the zone's boundary is too soft, beside the calculation's noise, to be sure of its frequency or that it's real, so the displacements are unsettled and may be far off, and the sums at 50 to 200 K are less sure than the rest.", "The remaining notes are on the crystal's structure and ground state.", "Another structure of this formula, a measured one (COD 2106741) in space group P4_2/n, lies 74 meV per atom below the crystal."]}, "run_times": {"this_property": ["r²SCAN single point, 2 runs (8 atoms): 21 s (1,024 k-points) and 36 s (3,456 k-points) on 4 vCPUs (AMD EPYC).", "r²SCAN single point, 12 runs: from 33 s (8 atoms, 1,024 k-points) to 3.0 min (32 atoms, 256 k-points) on 16 vCPUs (AMD EPYC), summing to 16 min.", "phonopy, phonon spectrum and thermal properties from given force constants (8 atoms): 1 s on 4 vCPUs (AMD EPYC).", "phonopy, phonon density of states from given force constants (8 atoms): 1 s on 4 vCPUs (AMD EPYC).", "phonopy, phonon dispersion from given force constants (8 atoms): 1 s on 4 vCPUs (AMD EPYC).", "Together these used 4.4 vCPU-hours."]}}